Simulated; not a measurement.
{"formula": "Sr2PtAu", "space_group": "P2_1/m", "property": "plasma frequency and Fermi velocity", "method": {"name": "r²SCAN", "program": "The DFT code and BoltzTraP2 26.3.1", "known_error": "In our tests on 28 metals, its plasma frequencies missed the measured ones by 13% in the median and were mostly too high, most of all in the magnets Fe and FeSn, at 1.7 and 2.6 times the measured."}, "notes": ["BoltzTraP2 interpolated the bands from 686 irreducible k-points. The sums over the Fermi surface are at 300 K, without spin–orbit coupling. The plasma frequency is Drude's, unscreened. All electrons are taken to have one mean free path λ, which isn't calculated. Correlations that make electrons heavier are left out."], "structure": {"cell": {"a": 6.099, "b": 4.587, "c": 8.485, "beta": 110.61}, "sites": [["Sr", "2e", 0.216, 0.25, 0.4351], ["Sr", "2e", 0.2272, 0.25, 0.9252], ["Pt", "2e", 0.6463, 0.25, 0.2871], ["Au", "2e", 0.6567, 0.25, 0.7879]], "relaxed_in": "r²SCAN", "starting_structure": "a calculated one from the Alexandria database"}, "values": {"plasma_frequency_eV": 3.89, "rms_fermi_velocity_1e5_m_per_s": 6.44, "resistivity_times_mean_free_path_1e-16_ohm_m2": 22.6, "lowest_plasma_frequency_eV": 3.03, "highest_plasma_frequency_eV": 4.57, "resistivity_times_mean_free_path_along_best_axis_1e-16_ohm_m2": 17.4, "resistivity_times_mean_free_path_along_worst_axis_1e-16_ohm_m2": 36.6}, "ground_state": {"method": "r²SCAN", "program": "dft", "energy_above_hull_meV_per_atom": 0, "magnetic_order": "none"}, "notes_on_the_results": {"notes": ["The plasma frequency is 4.57 eV along b, 3.92 at 6° from c and 3.03 at 6° from the normal to the bc plane, with a root mean square of 3.89. On their own k-mesh, these sums have 0.39 states per eV and atom at the Fermi level.", "The resistivity times λ is 17.4 × 10⁻¹⁶ Ω m² along b, 21.0 at 7° from c and 36.6 at 7° from the normal to the bc plane, with a harmonic mean of 22.6."]}, "run_times": {"this_property": ["r²SCAN single point with band energies, 5 runs (8 atoms, 200 k-points): from 12 s (bands at 98 k-points) to 23 s (bands at 686 k-points) on 16 vCPUs (AMD EPYC), summing to 84 s.", "BoltzTraP2, band interpolation and Boltzmann transport, 3 runs (8 atoms, 4 bands): from 5 s (98 irreducible k-points) to 7 s (686 irreducible k-points) on 4 vCPUs (AMD EPYC), summing to 17 s.", "Together these used 24 vCPU-minutes."]}}